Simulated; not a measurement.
{"formula": "B4C", "space_group": "Cm", "property": "phonon-limited carrier mobility", "of": {"carriers": "holes"}, "method": {"name": "Iterated Boltzmann equation with all phonons and electron–phonon matrix elements in PBEsol at the structure given, dipoles and quadrupoles included, on bands that our own script fitted to HSE06's, without spin–orbit coupling", "program": "ABINIT 10.8.3, and our DFT code for HSE06's bands", "known_error": "It leaves out defects, dopants and two-phonon scattering, and in our tests on ten mobilities it gave 0.7 to 3.2 times the measured value, and typically 1.7 times."}, "notes": ["The conductivity mass is the harmonic mean over three axes.", "Values without an axis are means over directions.", "The remaining notes are on the crystal's structure and ground state.", "The gap in r²SCAN is typically 20 to 30% too narrow, by our tests."], "caution": "Some of these results are doubtful; see the notes after them.", "values": {"drift_mobility_300K_cm2_per_V_s": 550, "principal_drift_mobility_300K_cm2_per_V_s": [280, 520, 840], "weighted_mobility_300K_cm2_per_V_s": 270, "diffusion_coefficient_300K_cm2_per_s": 14, "momentum_relaxation_time_300K_fs": 170, "acoustic_branches_share_of_resistance_to_nearest_5_percent": null, "conductivity_mass_300K_in_electron_masses": 0.56, "principal_conductivity_mass_300K_in_electron_masses": [0.36, 0.56, 1.3], "density_of_states_mass_of_all_valleys_300K_in_electron_masses": 0.63, "effective_density_of_states_300K_1e19_per_cm3": 1.2, "modelled_seebeck_coefficient_at_1e18_per_cm3_300K_microvolt_per_K": 380, "modelled_highest_power_factor_300K_microwatt_per_cm_K2": 29, "electronic_permittivity": 6.4, "static_permittivity": 7.6, "highest_phonon_energy_meV": 206}, "structure": {"cell": {"a": 8.753, "b": 5.594, "c": 5.045, "beta": 118.8}, "sites": [["B", "2a", 0, 0, 0], ["B", "2a", 0.1852, 0, 0.6568], ["B", "2a", 0.3834, 0, 0.6312], ["B", "2a", 0.6939, 0, 0.8083], ["B", "4b", 0.0249, 0.1625, 0.324], ["B", "4b", 0.1327, 0.2568, 0.1185], ["B", "4b", 0.2509, 0.2543, 0.5141], ["B", "4b", 0.3566, 0.161, 0.304], ["C", "2a", 0.1965, 0, 0.9944], ["C", "2a", 0.5729, 0, 0.9232], ["C", "2a", 0.8177, 0, 0.701]], "relaxed_in": "r²SCAN", "starting_structure": "a calculated one from the Alexandria database"}, "ground_state": {"method": "r²SCAN", "program": "our DFT code", "energy_above_hull_meV_per_atom": 0, "magnetic_order": "none"}, "notes_on_the_results": {"notes": ["Along at least one direction, the mobility isn't converged.", "The power factor isn't converged with the carriers' mesh of wavevectors.", "The holes lie in one valley at the zone-boundary point k = (1, 0, 0) in the cell's reciprocal vectors. The band's next maximum is 0.37 eV further from the gap, in one valley at Γ.", "The acoustic phonons (the three lowest branches) cause about 20% of the resistance, as found by a run with them alone.", "The permittivities are PBEsol's, with its gap widened by 0.93 eV, as much as HSE06 widens it between PBEsol's edges. 1/ε∞ − 1/ε₀, together with the polar phonons' energy, sets how strongly those of long wavelength scatter. At shorter wavelengths the scattering keeps more of PBEsol's own screening.", "The Seebeck coefficient and the power factor are from a model with these carriers alone, in which the conductivity is a power of the energy, fitted to the Boltzmann equation's solution. The power factor is the highest within the doping that the model covers, at about 10¹⁹ per cm³. The model leaves out scattering by dopants, screening by their carriers, and phonon drag. In our tests on 19 samples of seven crystals, within the doping that it covers, it gave 0.3 to 1.4 times the measured Seebeck coefficients, and typically 0.8 times. It gave 1.2 to 6 times four measured power factors. Whether a crystal with so wide a gap can be doped that far isn't calculated. With a third as many wavevectors the power factor is 33% higher, so it isn't converged and is probably too high.", "With PBEsol's own bands (conductivity mass 0.7 mₑ) and electronic permittivity (7.1), the mobility would be about the same. With a third as many wavevectors for the carriers, the mobility is 20% higher, so a finer mesh would probably lower it further. That is for the mean. The coarser mesh gives principal values of 350, 570 and 1,100, so the mobility isn't converged in at least one direction. That coarser mesh, or one like it, gave the acoustic phonons' share and the values on PBEsol's own bands, which may be far off, so the share isn't among the values."]}, "run_times": {"this_property": ["ABINIT, PBEsol search for band valleys with its ground state (15 atoms): 5.7 min on 32 vCPUs (AMD EPYC).", "ABINIT, PBEsol DFPT electron–phonon coupling with its ground state and iterative Boltzmann mobilities (15 atoms, 3×3×3 q-mesh, k-meshes up to 32×32×22 near the band edge): 2.1 h on 60 vCPUs (Intel Xeon)."]}}